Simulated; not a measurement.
{"formula": "In2HfI4Br2", "space_group": "C2/m", "property": "electric field gradients and quadrupole couplings", "method": {"name": "r²SCAN+rVV10", "program": "dft", "known_error": "In our tests on 74 crystals, 83 quadrupole couplings of various elements lay typically 10% from the measured ones, and within 25% four times in five, though small ones can be far off."}, "notes": ["The gradients are for atoms at rest. Vzz is the tensor's principal value of largest size. A coupling is the size of eQVzz/h, for the isotope's tabulated quadrupole moment Q (Stone, IAEA, INDC(NDS)-0833, 2021).", "Spin–orbit coupling is left out, which can move the gradients at and beside In, Hf and I. In our tests it moved some heavy elements' by next to nothing, and Bi's in Bi₂Se₃ by over half.", "The remaining notes are on the crystal's structure and ground state.", "The gap of a halide in r²SCAN+rVV10 is typically 25 to 35% too narrow, by our tests."], "caution": "Some of these results are doubtful; see the notes after them.", "values": {"sites": {"In": {"Vzz_1e21_V_per_m2": -1.08, "asymmetry": 0.1, "isotope": "115In", "quadrupole_coupling_size_MHz": 20.2, "highest_NQR_line_MHz": 3.36}, "Hf": {"Vzz_1e21_V_per_m2": -15.5, "asymmetry": 0.13, "isotope": "177Hf", "quadrupole_coupling_size_MHz": 1262, "highest_NQR_line_MHz": 270}, "I": {"Vzz_1e21_V_per_m2": 14.4, "asymmetry": 0.93, "isotope": "127I", "quadrupole_coupling_size_MHz": 240, "highest_NQR_line_MHz": 64.2}, "Br": {"Vzz_1e21_V_per_m2": 10.1, "asymmetry": 0.08, "Vzz_axis": "towards a neighbouring Hf", "isotope": "79Br", "quadrupole_coupling_size_MHz": 75.2, "highest_NQR_line_MHz": 37.7}}}, "structure": {"cell": {"a": 12.983, "b": 7.965, "c": 7.997, "beta": 127.76}, "sites": [["In", "4i", 0.2435, 0, 0.7495], ["Hf", "2a", 0, 0, 0], ["I", "8j", 0.0438, 0.2509, 0.7959], ["Br", "4i", 0.2441, 0, 0.3166]], "relaxed_in": "r²SCAN+rVV10", "starting_structure": "a calculated one from the Alexandria database"}, "ground_state": {"method": "r²SCAN+rVV10", "program": "dft", "energy_above_hull_meV_per_atom": 16, "magnetic_order": "none"}, "notes_on_the_results": {"notes": ["By Löwdin's projections, Br's p orbital along the axis of Vzz holds 1.72 electrons, and the two across it 1.82 each on average. These counts move charge from anions to cations, so they compare only between sites with like neighbours, and to about 0.03 electron. In our tests an imbalance of under 0.2 electron followed the gradient poorly.", "Where the asymmetry is near 1, Vzz's sign and axis say little."]}, "run_times": {"this_property": ["r²SCAN+rVV10 single point with electric field gradients (9 atoms, 5×5×5 k-mesh): 35 s on 4 vCPUs (Intel Xeon).", "r²SCAN+rVV10 single point (9 atoms, 5×5×5 k-mesh): 58 s on 4 vCPUs (Intel Xeon).", "Together these used 6.2 vCPU-minutes."]}}